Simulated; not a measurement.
{"formula": "Sr3AlHO4", "space_group": "I4/mcm", "property": "surface energy and band edges", "of": {"face": "(1 1 2)", "termination": "half a plane of Sr4O2, with 2 O at 1.06 Å beneath it as cut"}, "method": {"name": "r²SCAN on a slab, with HSE06 for the band edges that are marked so", "program": "dft", "known_error": "In our tests on ten faces, ionisation energies were on average 0.4 eV off in HSE06 and 0.8 in r²SCAN, and up to 1.1 and 1.7 too low (MgO), and seven faces' affinities 0.3 and 0.4 eV off on average, and up to 0.9 and 1.2; the surface energy is untested."}, "notes": ["The cut leaves half of one plane on each side, and a face that ends in a whole plane can have very different values.", "The cut breaks 28.6 Sr–O (2.45 to 2.83 Å) and 5.7 Sr–H (2.51 to 2.79 Å) bonds per nm², for the two new faces together.", "The slab is bare and stoichiometric. A learned potential (PET-OMat) chose its cut and starting positions, from which r²SCAN relaxed it, with its middle held. A reconstruction may have been missed.", "The remaining notes are on the crystal's structure and ground state.", "The gap in r²SCAN is typically 20 to 30% too narrow, by our tests."], "structure": {"cell": {"a": 6.735, "c": 11.178}, "sites": [["Sr", "4a", 0, 0, 0.25], ["Sr", "8h", 0.1681, 0.6681, 0], ["Al", "4b", 0, 0.5, 0.25], ["O", "16l", 0.1428, 0.6428, 0.3518], ["H", "4c", 0, 0, 0]], "relaxed_in": "r²SCAN", "starting_structure": "a calculated one from the Open Quantum Materials Database", "slab": {"atoms": 90, "thickness_A": 18.1, "surface_cell": {"a": 7.34, "b": 9.53, "gamma": 90.0}}}, "values": {"surface_energy_J_per_m2": 0.97, "ionisation_energy_eV": 3.14, "electron_affinity_eV": -2.06, "ionisation_energy_hse06_eV": 3.68, "electron_affinity_hse06_eV": -2.37, "tensile_surface_stress_averaged_over_directions_N_per_m": -0.4, "outer_atoms_move_out_from_slab_middle_A": {"O": -0.22, "Sr": {"least": -0.43, "greatest": -0.07}}}, "ground_state": {"method": "r²SCAN", "program": "dft", "energy_above_hull_meV_per_atom": 0, "magnetic_order": "none"}, "notes_on_the_results": {"notes": ["The slab's lowest empty level lies 2.5 eV below the crystal's conduction band. It isn't counted as a state of the face, since it is bound by under 0.7 eV, if at all, and so probably spreads into the vacuum."]}, "run_times": {"this_property": ["The learned potential PET-OMat, first guess at the structure, which DFT may not use (18 atoms): 12 s on 4 vCPUs (AMD EPYC).", "The learned potential PET-OMat, screening and relaxations of candidate slabs, 3 runs (at most 128 atoms): from 3.0 min (1 face) to 7.7 min (12 faces) on 16 vCPUs (AMD EPYC), summing to 14 min.", "r²SCAN relaxation in a fixed cell, 8 runs (6 k-points, cell with vacuum): from 28 s (54 atoms, 6 steps) to 63 s (108 atoms, 6 steps) on 16 vCPUs, summing to 6.0 min.", "r²SCAN single point, 13 runs: from 10 s (36 atoms, 30 k-points) to 46 s (108 atoms, 6 k-points, cell with vacuum) on 16 vCPUs, summing to 5.5 min.", "r²SCAN single point, 2 runs (18 atoms): 13 s (48 k-points) and 17 s (63 k-points) on 4 vCPUs (AMD EPYC).", "r²SCAN single point with band energies, 4 runs (cell with vacuum): from 69 s (90 atoms, 9 k-points, bands at 17 k-points) to 1.9 min (108 atoms, 6 k-points, bands at 17 k-points) on 16 vCPUs (AMD EPYC), summing to 5.8 min.", "r²SCAN single point with band energies (18 atoms, 3×3×3 k-mesh, bands at 1 k-point): 7 s on 4 vCPUs (AMD EPYC).", "HSE06 single point with band energies (18 atoms, 3×3×3 k-mesh, bands at 1 k-point): 8 s on 16 vCPUs (AMD EPYC).", "HSE06 single point, 4 runs (cell with vacuum): from 52 s (54 atoms, 4 k-points) to 98 s (72 atoms, 4 k-points) on 16 vCPUs (AMD EPYC), summing to 4.9 min.", "Together these used 9.7 vCPU-hours.", "These runs were for 4 cuts of its faces together."]}}